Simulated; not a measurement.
{"formula": "Y2CoGa", "space_group": "Amm2", "property": "magnetocrystalline anisotropy and orbital moments", "method": {"name": "r²SCAN with spin–orbit coupling, in the projected form, by second variation, summed by tetrahedra", "program": "dft", "known_error": "On 20 ferromagnetic metals in our tests, given their measured structures and orders, it had the measured easy direction for 16 and the anisotropy constant within a factor of two for 10, but another order can reverse its sign. r²SCAN has no unique form for spins that can tilt. On 60 random magnets with small cells, in the DFT code but with smearing, older PAW data and coarser k-meshes, the spin–orbit part in its multicollinear form, which we trust less, differed from the projected form's by a median of 21%, and had the other sign for 6. In the projected form, second variation came within 10% of self-consistent runs for 56 of the 58 of those that had both."}, "notes": ["These values belong to the calculated collinear order, which may well not be the real one, and another order would have others.", "The anisotropy is for 0 K, and includes the dipolar energy. We haven't tested the orbital moments against measurements.", "An element's sites are numbered as they come in the structure.", "The remaining notes are on the crystal's structure and ground state.", "r²SCAN puts the magnetic metals Cr, Fe and Co too low in energy beside many of their compounds, so one that has been made can seem unstable, most of all where that element is among its competing phases.", "r²SCAN can give a metal moments that are too large, or that the real one lacks, and can choose the wrong order."], "caution": "Some of these results are doubtful; see the notes after them.", "values": {"anisotropy_constant_MJ_per_m3": 0.055, "anisotropy_energy_meV_per_magnetic_atom": 0.031, "easy_axis": "c", "hard_axis": "b", "direction_is_clear_of_the_k_point_error": false, "spin_magnetisation_T": 0.1, "orbital_moments_μB": {"spins along c": {"Y1": -0.003, "Y2": -0.015, "Co": 0.086}, "spins along a": {"Y1": -0.005, "Y2": -0.01, "Co": 0.077}}}, "structure": {"cell": {"a": 4.307, "b": 3.792, "c": 10.916}, "sites": [["Y", "2a", 0, 0, 0], ["Y", "2b", 0.5, 0, 0.2859], ["Co", "2a", 0, 0, 0.7054], ["Ga", "2b", 0.5, 0, 0.5762]], "relaxed_in": "r²SCAN", "starting_structure": "a calculated one from the Open Quantum Materials Database"}, "ground_state": {"method": "r²SCAN", "program": "dft", "energy_above_hull_meV_per_atom": 106, "magnetic_order": "ferromagnetic", "kind_of_order_is_decided_in_this_method": false}, "notes_on_the_results": {"notes": ["Spin–orbit coupling is added to the collinear state by second variation. In r²SCAN the spin moments within atomic spheres are Y1 −0.09, Y2 −0.18, Co 1.58 μB.", "The easiest direction comes out as c. Spins along a cost 0.0306 meV per magnetic atom more, and along b, the hardest, 0.0496. The barrier between the first two is K = 0.055 MJ/m³, to within about 0.046 from the k-points and how they are summed. K is too near its error, so which direction is easier isn't settled.", "In meV per magnetic atom, the energy along a less that along c is made of +0.083 from spin–orbit coupling in second variation with smearing, −0.051 from removing the smearing and −0.001 from the dipolar fields between the atoms (without a sample's shape). Half the change in each element's spin–orbit energy is Y −0.068, Co +0.103, Ga +0.052. That splits what two elements cause together equally between them, and would add up to the first part if second order were exact. The shares leave out what removing the smearing adds, so they are at best a rough guide to which element causes the anisotropy.", "Orbital moments are means over a site's atoms, projected on orthogonalised (Löwdin) atomic orbitals, in second variation, and positive where parallel to the atom's spin.", "The anisotropy field 2|K|/M would be 1.33 T and the hardness 2.52, but no field, magnetic hardness or energy product is given as a value, since K's sign isn't settled.", "The dipolar part is summed over the spin density of the run without spin–orbit coupling. It leaves out each atom's field on itself, taking an atom to be all the points that lie nearest to it. With touching spheres as the atoms, it would be −0.0023 meV per magnetic atom, in place of −0.0012.", "In its projected form, r²SCAN sees the spin density only along the direction that is being tested, so a tilt of the spins away from that direction has no exchange field.", "The finest k-mesh has 14,580 points. The directions' energies are summed on it by tetrahedra, which have no smearing but converge more slowly with the k-mesh. The density, the spin and orbital moments and the elements' shares have a Gaussian smearing of 0.1 eV. The PAW data and the cutoff, of 561 eV, are the defaults of the DFT code.", "The remaining notes are on the crystal's structure and ground state.", "The magnetic order is undecided, since the lowest states are too close to rank with confidence."]}, "run_times": {"this_property": ["r²SCAN single point (4 atoms, 540 k-points, spin-polarised): 51 s on 4 vCPUs (Intel Xeon).", "NumPy and SciPy, dipolar sum over the spin density: 3 s on 4 vCPUs (Intel Xeon).", "r²SCAN single point with force-theorem magnetic anisotropy, continued from the converged state, 2 runs (4 atoms, 540 k-points, spin-polarised): 5.5 min (4,320-point k-mesh for the non-self-consistent bands) and 13 min (14,580-point k-mesh for the non-self-consistent bands) on 4 vCPUs (Intel Xeon).", "Together these used 76 vCPU-minutes."]}}